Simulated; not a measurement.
{"formula": "Pb4Zr3TiO12", "space_group": "I4mm", "property": "core-level binding energy in X-ray photoemission", "of": {"line": "O 1s"}, "method": {"name": "HSE06 without the valence electrons' spin–orbit coupling, with a core electron taken out of one atom in a supercell of 80 atoms, and the valence electrons relaxed (ΔSCF)", "program": "dft", "known_error": "In our tests without moments, this calculation in HSE06 missed 25 measured lines of B to Ti by 0.45 eV on average, mostly on the low side."}, "notes": ["The hole leaves the supercell charged. The DFT code adds 0.35 eV for its periodic images, with the electrons' permittivity of 5.5 to 5.8 that it gives in r²SCAN.", "Counted from the valence band's top, an energy tells as much of that top as of the atom's charge, and a spectrum that is counted from the Fermi level would lie higher.", "The sites of O are numbered as the structure lists them, and a value without a site is the mean over its atoms.", "The energies are the calculation's own, with no measured line to set their scale. In the supercell, the DFT code's search for a lower state of the electrons was off. Satellites, vibrations and surfaces are left out.", "The remaining notes are on the crystal's structure and ground state.", "The gap in r²SCAN is typically 20 to 30% too narrow, by our tests.", "With spin–orbit coupling a gap in r²SCAN is usually too narrow, so it needn't be nearer the real one than the gap without."], "structure": {"cell": {"a": 8.148, "c": 8.56}, "sites": [["Pb", "8c", 0.2385, 0.2385, 0], ["Zr", "2a", 0, 0, 0.2901], ["Zr", "4b", 0, 0.5, 0.2836], ["Ti", "2a", 0, 0, 0.774], ["O", "2a", 0, 0, 0.0598], ["O", "2a", 0, 0, 0.57], ["O", "4b", 0, 0.5, 0.0535], ["O", "8d", 0.2405, 0, 0.8204], ["O", "8d", 0.2511, 0, 0.3276]], "relaxed_in": "r²SCAN", "starting_structure": "an ordered model of a disordered alloy, made by putting other elements into a structure from the Materials Project or the Crystallography Open Database and relaxing it with the learned potential PET-OMat"}, "values": {"binding_energy_from_the_valence_band_top_eV": 526.79, "binding_energy_from_the_valence_band_top_by_site_eV": {"O1": 526.41, "O2": 526.82, "O3": 526.46, "O4": 526.93, "O5": 526.9}, "counted_from": "the valence band's top"}, "ground_state": {"method": "r²SCAN", "program": "dft", "energy_above_hull_meV_per_atom": 40, "magnetic_order": "none"}, "notes_on_the_results": {"notes": ["The same calculation in plain r²SCAN gives a mean of 527.91 eV. Part of that difference is the core's own, and alike in all of the element's crystals.", "The remaining notes are on the crystal's structure and ground state.", "Another structure of this formula, one from the Materials Project in space group Pm, lies 9 meV per atom below the crystal."]}, "run_times": {"this_property": ["HSE06 single point (20 atoms, 16 k-points): 27 s on 16 vCPUs (AMD EPYC).", "r²SCAN DFPT permittivity and Born charges with their ground state (20 atoms, 4×4×4 k-mesh, further k-points of its own for the field's response): 21 s on 16 vCPUs (AMD EPYC).", "pydefect, image-charge correction: 2 s on 4 vCPUs (AMD EPYC).", "HSE06 ΔSCF core-level binding energy from a ground state and a spin-polarised core-hole run, 5 runs (80 atoms, 4 k-points): 11 to 27 min each on 32 vCPUs (AMD EPYC), summing to 99 min.", "r²SCAN single point (20 atoms, 16 k-points): 6 s on 4 vCPUs (AMD EPYC).", "r²SCAN ΔSCF core-level binding energy from a ground state and a spin-polarised core-hole run, 5 runs (80 atoms, 4 k-points): 37 to 80 s each on 16 vCPUs (AMD EPYC), summing to 5.4 min.", "Together these used 54 vCPU-hours."]}}